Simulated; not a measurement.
{"material": "amorphous Ge₅S₈₁Te₁₄", "nominal_atomic_percent": {"Ge": 5.0, "S": 81.0, "Te": 14.0}, "how_its_cells_were_made": "A learned potential (a NEP) cooled 6 melts of about 100 atoms (starting temperature 1200 K) at 0.7 K/ps, under 0.3 GPa, and another, PET-MAD, annealed them. VASP, in r²SCAN+rVV10 without spin, then relaxed each glass's atoms and volume at 0 K. The melts were cooled under a load, which was chosen to bring six trial glasses near their measured densities. So fast a quench leaves more disorder than a real glass has, and the composition may really crystallise or unmix.", "cell": "Number 3 of 5. One cell's values scatter about the glass's.", "atoms_in_the_cell": {"Ge": 5, "S": 81, "Te": 14}, "structure": {"method": "A learned potential's quench, last relaxed in r²SCAN+rVV10 by our DFT code.", "cubic_cell_side_angstrom": 14.07, "positions_angstrom": {"Ge": [[5.67, 13.27, 7.5], [10.37, 10.73, 10.3], [9.27, 5.05, 5.87], [6.72, 13.38, 4.34], [9.63, 8.19, 11.53]], "S": [[6.75, 8.78, 9.85], [3.75, 3.55, 7.11], [6.24, 10.42, 13.94], [10.31, 3.5, 7.01], [12.53, 1.08, 13.35], [8.62, 13.99, 3.32], [6.51, 3.66, 10.48], [10.72, 8.63, 9.65], [12.84, 6.87, 5.31], [1.61, 7.14, 1.27], [0.11, 12.23, 3.38], [10.06, 0.81, 9.08], [2.85, 3.17, 5.28], [5.64, 6.55, 0.58], [0.21, 0.77, 10.62], [7.2, 12.25, 6.2], [13.6, 1.97, 9.06], [9.62, 10.29, 12.34], [13.39, 11.11, 11.61], [3.53, 3.42, 13.82], [2.47, 9.69, 3.82], [3.65, 8.04, 3.85], [1.54, 9.14, 9.27], [10.4, 9.32, 4.84], [11.24, 12.4, 4.72], [8.93, 2.63, 12.61], [7.93, 3.95, 9.06], [4.86, 6.26, 12.81], [9.88, 13.02, 0.51], [12.17, 1.97, 1.12], [4.5, 11.7, 8.6], [3.5, 6.62, 9.1], [6.98, 8.98, 2.92], [7.72, 1.22, 13.64], [3.38, 8.51, 9.85], [5.59, 1.16, 4.92], [9.92, 6.88, 7.0], [2.14, 3.65, 8.43], [0.86, 8.11, 13.62], [4.2, 0.11, 6.08], [11.61, 10.63, 5.92], [3.35, 1.54, 11.05], [2.73, 3.62, 1.7], [12.19, 12.05, 10.2], [9.39, 3.14, 3.27], [13.86, 13.59, 13.75], [9.57, 8.9, 0.97], [10.06, 13.09, 8.12], [1.46, 1.95, 11.78], [2.54, 9.17, 13.17], [8.39, 7.7, 2.33], [1.14, 2.39, 1.79], [3.07, 5.2, 12.91], [13.89, 6.51, 10.33], [0.23, 6.91, 2.68], [4.3, 0.31, 12.42], [5.56, 12.04, 3.04], [10.93, 5.22, 11.25], [7.58, 4.07, 12.25], [12.93, 4.89, 11.26], [8.42, 13.45, 13.14], [12.41, 9.96, 2.29], [10.44, 6.53, 12.8], [11.94, 13.97, 5.64], [7.5, 7.49, 11.22], [6.81, 7.48, 8.13], [12.86, 11.81, 13.46], [9.02, 8.54, 6.15], [7.02, 4.7, 6.02], [1.0, 1.99, 7.69], [8.8, 11.78, 9.1], [6.47, 0.62, 8.99], [9.92, 5.04, 3.7], [11.55, 8.51, 1.13], [5.69, 8.3, 6.71], [13.08, 6.76, 8.5], [2.04, 4.81, 4.44], [13.46, 3.52, 1.26], [5.31, 10.57, 12.19], [8.99, 12.27, 2.15], [2.86, 13.75, 1.63]], "Te": [[6.28, 5.34, 3.83], [13.93, 8.93, 4.14], [2.46, 11.34, 0.84], [0.35, 5.63, 6.6], [1.96, 9.54, 6.83], [3.3, 12.1, 12.33], [3.4, 7.06, 6.61], [5.19, 13.71, 1.3], [2.6, 13.16, 8.94], [0.5, 12.35, 7.38], [0.52, 13.83, 4.92], [7.0, 3.13, 2.46], [4.89, 8.83, 1.43], [8.33, 1.92, 7.72]]}}, "density": {"method": "The volume that VASP's r²SCAN+rVV10 gave after the learned potential's quench.", "known_error": "It was about 4% under the measured density in 32 chalcogenide glasses and films.", "g_per_cm3": 2.83}, "thermal_conductivity": {"method": "Calculated by the harmonic theory of Allen and Feldman, in r²SCAN+rVV10 without spin, by our plane-wave PAW DFT code. That relaxed the cell's atoms again at its volume, to 0.003 eV/Å, and found its force constants by perturbation theory, at 300 eV and Γ. They were interpolated to 4×4×4 wavevectors, with the long-ranged forces of the Born charges. A mode's diffusivity sums its couplings to the others by the heat flux, and we gave that sum's delta function a Gaussian's standard deviation of 0.54 meV, which is four spacings of the lower half of the modes. The modes have Bose–Einstein statistics, and the structure is frozen at every temperature. Anharmonicity, the long free paths of sound waves, any electrons' heat and a film's interfaces are left out.", "known_error": "It usually reads low, and it failed its check on changes. For about 35 chalcogenide glasses and films at room temperature, it gave a median of about 0.75 of the measured value, and 0.6 to 1.15 for eight in ten. Most bulk selenides read about 0.7, as did Ge₂Sb₂Te₅, the best-measured film, while one laboratory's films and two Te-rich glasses mostly read high. It followed the changes among bulk Ge–Ga–Se glasses, but among like tellurides it did worse than assuming none. Other temperatures are unchecked, and many such glasses soften or crystallise below 600 K.", "cautions": ["Some of these results are doubtful; see the notes after them."], "at_300_k_w_per_m_k": 0.166, "along_x_y_and_z_at_300_k_w_per_m_k": [0.156, 0.173, 0.171], "by_temperature_w_per_m_k": {"100 K": 0.148, "150 K": 0.158, "200 K": 0.163, "250 K": 0.165, "300 K": 0.166, "400 K": 0.168, "500 K": 0.169, "600 K": 0.169}, "notes_on_the_results": {"cautions": ["In this cell, some interpolated modes away from Γ are imaginary, and are left out."]}}, "dielectric_response": {"method": "Perturbation theory in r²SCAN+rVV10 by our DFT code, on one shifted k-point, with the ions' part from the harmonic modes at Γ. One soft mode can dominate that part in a cell.", "known_error": "These weren't checked against measurements, and defect levels in a quenched cell's gap can inflate them. In 99 chalcogenide cells the electronic constant was a median 6% above that of a method in VASP, and the static one 9%.", "electronic_dielectric_constant": 6.66, "static_dielectric_constant": 9.24, "mean_born_charges_e": {"Ge": 2.72, "S": -0.42, "Te": 1.46}}, "notes_on_the_results": {"remarks": ["One melt gave no relaxation. The relaxation stalled."]}, "run_times": ["r²SCAN+rVV10 relaxation, perturbation theory with a field and Allen–Feldman sums in our DFT code (100 atoms): 585 s on 16 vCPUs (AMD EPYC)."]}